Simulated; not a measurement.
{"material": "monolayer WS₂ on Zr(10-10)", "family": "contacts to monolayer semiconductors", "design": {"channel": "WS2", "contact": "Zr", "face": "(10-10)"}, "system": "monolayer WS₂ on Zr(10-10)", "channel": "WS₂", "contact": "Zr", "contact_structure": "hcp", "contact_face": "(10-10)", "method": "One unstrained sheet on a slab of the contact, relaxed in r²SCAN+rVV10 by our DFT code, with 0.1 eV of Gaussian smearing, from a structure that the learned potential PET-MAD had chosen and relaxed. The free sheet's HSE06 band edges, with spin–orbit shifts from r²SCAN in VASP, are placed by the electrostatic potential at the sheet's innermost atoms. The values are the cells' weighted mean.", "check_against_measurements": {"summary": "Against published spectra of 18 monolayers on clean conductors (such as those of Bruix et al.), hole barriers were 0.20 eV off (root mean square, and 0.64 at worst), and the change from one channel to another 0.13 eV off, while three monolayer transistors' electron barriers (Xing et al. and Liu et al.) were 0.16 to 0.63 eV under the calculated ones. The change from one contact to another is much less sure: in those spectra it was 0.23 eV off, no better than predicting no change (0.20), and in devices, mostly of thicker flakes that were calculated as one sheet, it was 0.34 eV off against 0.42, a gain that rests on one laboratory's series, with only 5 of 14 large calculated changes measured at half their size or more. One more measured contact gave no result, as its relaxation didn't settle. A later comparison, with one spectrum each of MoSSe, WSSe, PtTe₂, phosphorene, arsenene and PbI₂ (such as that of Sakano et al.), was worse: their hole barriers were 0.38 eV off (0.73 for phosphorene), and a change of channel 0.41 eV, against 0.73 for predicting none. Beyond those, only the dichalcogenides of Mo and W, PtSe₂, InSe and GaSe were compared. The other properties, the metallic compounds and most of the other contacts weren't.", "properties": {"electron barrier": {"bar": "missed, with an error of 0.23 eV in a change of contact in spectra, against 0.20 for predicting no change, though it met the bar in devices and, over all the spectra, for a change of channel", "least_change_taken_as_resolved": "0.45 eV"}, "hole barrier": {"bar": "missed, with an error of 0.23 eV in a change of contact in spectra, against 0.20 for predicting no change, though it met the bar in devices and, over all the spectra, for a change of channel", "least_change_taken_as_resolved": "0.45 eV"}}, "failed": {"a barrier's change between two contacts, against spectra": "an error in a change of 0.23 eV, against a bar of 0.40 and 0.20 for predicting no change, though it beat that against devices"}}, "limits": "This is an ideal, clean and static contact to an undoped sheet, unlike a metal that is evaporated straight onto one. The free sheet's edges are moved rigidly, which leaves out the contact's screening of the gap and the mixing of their states. Barriers read from transistors can be far lower. Only pure Fe, Co and Ni have spin, and no charge density wave is looked for, though a contact's free top layer can relax into one. The sheet can shift one thin slab's work function by up to about 0.3 eV.", "caution": "Some of these results are doubtful; see the notes after them.", "definitions": "The electron barrier is the sheet's conduction edge less the Fermi level, and the hole barrier the Fermi level less its valence edge. The spacing is between the two facing planes of atoms. The work of separation parts the two without letting either relax.", "free_sheet": {"structure": "2H", "lattice_A": [3.17, 3.17], "ionisation_energy_eV": 5.89, "electron_affinity_eV": 3.823}, "values": {"electron_barrier_eV": 0.691, "hole_barrier_eV": 1.375, "work_function_of_slab_underside_eV": 3.975, "vacuum_level_change_on_adding_sheet_eV": 0.517, "rigid_work_of_separation_J_per_m2": 1.829, "spacing_between_outer_planes_A": 2.088}, "cells": [{"contact_thickness": "6 planes", "contact_strains": [0.0417, 0.0055], "area_A2": 87.0, "weight": 0.5, "values": {"electron_barrier_eV": 0.691, "hole_barrier_eV": 1.376, "work_function_of_slab_underside_eV": 4.017, "vacuum_level_change_on_adding_sheet_eV": 0.474, "rigid_work_of_separation_J_per_m2": 1.818, "spacing_between_outer_planes_A": 2.096}, "largest_force_eV_per_A": 0.036, "structure_from_learned_potential": {"cell_A": [[-1.585, 8.235, 0.0], [-9.509, -5.49, 0.0], [0.0, 0.0, 24.558]], "symbols": ["W", "S", "S", "W", "S", "S", "W", "S", "S", "W", "S", "S", "W", "S", "S", "W", "S", "S", "W", "S", "S", "W", "S", "S", "W", "S", "S", "W", "S", "S", "Zr", "Zr", "Zr", "Zr", "Zr", "Zr", "Zr", "Zr", "Zr", "Zr", "Zr", "Zr", "Zr", "Zr", "Zr", "Zr", "Zr", "Zr", "Zr", "Zr", "Zr", "Zr", "Zr", "Zr", "Zr", "Zr", "Zr", "Zr", "Zr", "Zr"], "positions_A": [[-11.177, 0.589, 15.97], [-11.138, 2.411, 17.558], [-11.19, 2.432, 14.439], [-12.743, 3.337, 16.034], [-12.708, 5.204, 17.536], [-12.733, 5.118, 14.412], [-8.029, 0.574, 15.885], [-7.986, 2.4, 17.475], [-8.013, 2.456, 14.354], [-9.584, 3.343, 15.972], [-9.533, 5.201, 17.474], [-9.497, 5.113, 14.27], [-11.123, 6.078, 15.924], [-11.152, 7.902, 17.47], [-11.264, 7.852, 14.242], [-6.41, 3.36, 15.948], [-6.448, 5.194, 17.488], [-6.358, 5.202, 14.301], [-7.981, 6.134, 15.89], [-8.021, 7.942, 17.45], [-7.998, 8.02, 14.223], [-3.224, 3.357, 15.991], [-3.244, 5.182, 17.541], [-3.296, 5.165, 14.383], [-4.837, 6.115, 15.998], [-4.871, 7.944, 17.552], [-4.808, 7.954, 14.438], [-6.426, 8.873, 15.945], [-6.424, 10.687, 17.506], [-6.38, 10.739, 14.316], [-0.033, 0.069, 11.896], [-2.555, 2.275, 12.006], [-6.07, -1.806, 12.243], [-5.05, 4.352, 12.152], [-8.338, 0.624, 12.303], [-1.979, 5.357, 12.137], [-3.003, -0.825, 11.918], [-8.153, 3.546, 11.99], [-5.424, 1.26, 12.074], [-9.172, -2.346, 12.188], [-9.826, 1.647, 9.519], [-1.268, 1.098, 9.519], [-4.754, -2.745, 9.519], [-3.804, 3.294, 9.519], [-7.29, -0.549, 9.519], [-10.301, -1.372, 9.466], [-3.328, 6.313, 9.466], [-6.814, 2.47, 9.466], [-4.279, 0.274, 9.466], [-7.765, -3.568, 9.466], [-8.558, 0.549, 7.056], [0.0, 0.0, 7.056], [-5.071, 4.392, 7.056], [-2.536, 2.196, 7.056], [-6.022, -1.647, 7.056], [-9.033, -2.47, 7.0], [-2.06, 5.215, 7.0], [-5.547, 1.372, 7.0], [-3.011, -0.824, 7.0], [-8.082, 3.568, 7.0]]}, "structure_after_dft": {"cell_A": [[-1.585, 8.235, 0.0], [-9.509, -5.49, 0.0], [0.0, 0.0, 24.558]], "symbols": ["W", "S", "S", "W", "S", "S", "W", "S", "S", "W", "S", "S", "W", "S", "S", "W", "S", "S", "W", "S", "S", "W", "S", "S", "W", "S", "S", "W", "S", "S", "Zr", "Zr", "Zr", "Zr", "Zr", "Zr", "Zr", "Zr", "Zr", "Zr", "Zr", "Zr", "Zr", "Zr", "Zr", "Zr", "Zr", "Zr", "Zr", "Zr", "Zr", "Zr", "Zr", "Zr", "Zr", "Zr", "Zr", "Zr", "Zr", "Zr"], "positions_A": [[-11.341, 0.714, 16.126], [-11.284, 2.57, 17.67], [-11.381, 2.545, 14.603], [-12.944, 3.463, 16.165], [-12.877, 5.341, 17.678], [-12.875, 5.303, 14.593], [-8.187, 0.757, 15.922], [-8.147, 2.529, 17.536], [-8.19, 2.664, 14.323], [-9.725, 3.518, 16.047], [-9.654, 5.33, 17.596], [-9.771, 5.308, 14.334], [-11.254, 6.235, 16.091], [-11.254, 8.086, 17.603], [-11.448, 7.995, 14.395], [-6.575, 3.441, 16.002], [-6.599, 5.306, 17.523], [-6.443, 5.289, 14.384], [-8.173, 6.226, 15.942], [-8.184, 8.059, 17.462], [-8.092, 8.172, 14.203], [-3.395, 3.494, 16.116], [-3.414, 5.302, 17.685], [-3.374, 5.268, 14.45], [-4.931, 6.251, 16.079], [-5.046, 8.041, 17.671], [-4.914, 8.062, 14.441], [-6.525, 8.96, 16.01], [-6.606, 10.775, 17.588], [-6.501, 10.815, 14.382], [-0.058, 0.13, 12.141], [-2.457, 2.138, 12.211], [-6.18, -1.877, 12.441], [-5.059, 4.387, 12.277], [-8.403, 0.64, 12.504], [-2.049, 5.321, 12.004], [-3.056, -0.808, 11.849], [-8.032, 3.414, 11.748], [-5.42, 1.265, 11.973], [-9.131, -2.393, 11.88], [-9.826, 1.647, 9.713], [-1.268, 1.098, 9.713], [-4.754, -2.745, 9.713], [-3.804, 3.294, 9.713], [-7.29, -0.549, 9.713], [-10.301, -1.372, 9.171], [-3.328, 6.313, 9.171], [-6.814, 2.47, 9.171], [-4.279, 0.274, 9.171], [-7.765, -3.568, 9.171], [-8.558, 0.549, 7.152], [0.0, 0.0, 7.152], [-5.071, 4.392, 7.152], [-2.536, 2.196, 7.152], [-6.022, -1.647, 7.152], [-9.033, -2.47, 6.491], [-2.06, 5.215, 6.491], [-5.547, 1.372, 6.491], [-3.011, -0.824, 6.491], [-8.082, 3.568, 6.491]]}}, {"contact_thickness": "8 planes", "contact_strains": [0.0417, 0.0055], "area_A2": 87.0, "weight": 0.5, "values": {"electron_barrier_eV": 0.691, "hole_barrier_eV": 1.375, "work_function_of_slab_underside_eV": 3.933, "vacuum_level_change_on_adding_sheet_eV": 0.56, "rigid_work_of_separation_J_per_m2": 1.841, "spacing_between_outer_planes_A": 2.08}, "largest_force_eV_per_A": 0.039, "structure_from_learned_potential": {"cell_A": [[-1.585, 8.235, 0.0], [-9.509, -5.49, 0.0], [0.0, 0.0, 27.704]], "symbols": ["W", "S", "S", "W", "S", "S", "W", "S", "S", "W", "S", "S", "W", "S", "S", "W", "S", "S", "W", "S", "S", "W", "S", "S", "W", "S", "S", "W", "S", "S", "Zr", "Zr", "Zr", "Zr", "Zr", "Zr", "Zr", "Zr", "Zr", "Zr", "Zr", "Zr", "Zr", "Zr", "Zr", "Zr", "Zr", "Zr", "Zr", "Zr", "Zr", "Zr", "Zr", "Zr", "Zr", "Zr", "Zr", "Zr", "Zr", "Zr", "Zr", "Zr", "Zr", "Zr", "Zr", "Zr", "Zr", "Zr", "Zr", "Zr"], "positions_A": [[-18.761, -0.145, 19.042], [-18.784, 1.706, 20.577], [-18.686, 1.72, 17.454], [-20.348, 2.65, 19.001], [-20.362, 4.466, 20.548], [-20.338, 4.547, 17.332], [-15.578, -0.11, 19.117], [-15.602, 1.699, 20.684], [-15.599, 1.699, 17.479], [-17.15, 2.646, 19.108], [-17.225, 4.454, 20.68], [-17.13, 4.481, 17.508], [-18.752, 5.382, 19.05], [-18.778, 7.196, 20.608], [-18.706, 7.218, 17.396], [-14.018, 2.605, 19.141], [-13.969, 4.448, 20.704], [-14.032, 4.438, 17.62], [-15.593, 5.347, 19.182], [-15.568, 7.222, 20.69], [-15.55, 7.153, 17.605], [-10.872, 2.619, 19.002], [-10.815, 4.432, 20.591], [-10.876, 4.494, 17.416], [-12.408, 5.385, 19.094], [-12.358, 7.221, 20.623], [-12.4, 7.166, 17.392], [-13.96, 8.112, 19.106], [-13.972, 9.945, 20.638], [-14.132, 9.869, 17.446], [-0.088, -0.216, 15.528], [-2.868, 1.858, 15.087], [-6.323, -2.014, 15.365], [-5.415, 4.058, 15.258], [-8.966, 0.055, 15.492], [-2.428, 5.02, 15.113], [-3.224, -1.057, 15.101], [-8.258, 3.124, 15.065], [-5.764, 1.063, 14.962], [-9.32, -2.799, 14.919], [-9.826, 1.647, 12.813], [-1.268, 1.098, 12.813], [-4.754, -2.745, 12.813], [-3.804, 3.294, 12.813], [-7.29, -0.549, 12.813], [-10.301, -1.372, 12.295], [-3.328, 6.313, 12.295], [-6.814, 2.47, 12.295], [-4.279, 0.274, 12.295], [-7.765, -3.568, 12.295], [-8.558, 0.549, 10.158], [0.0, 0.0, 10.158], [-5.071, 4.392, 10.158], [-2.536, 2.196, 10.158], [-6.022, -1.647, 10.158], [-9.033, -2.47, 9.553], [-2.06, 5.215, 9.553], [-5.547, 1.372, 9.553], [-3.011, -0.824, 9.553], [-8.082, 3.568, 9.553], [-7.29, -0.549, 7.583], [-9.826, 1.647, 7.583], [-3.804, 3.294, 7.583], [-1.268, 1.098, 7.583], [-4.754, -2.745, 7.583], [-7.765, -3.568, 7.0], [-0.792, 4.117, 7.0], [-4.279, 0.274, 7.0], [-3.328, 6.313, 7.0], [-6.814, 2.47, 7.0]]}, "structure_after_dft": {"cell_A": [[-1.585, 8.235, 0.0], [-9.509, -5.49, 0.0], [0.0, 0.0, 27.704]], "symbols": ["W", "S", "S", "W", "S", "S", "W", "S", "S", "W", "S", "S", "W", "S", "S", "W", "S", "S", "W", "S", "S", "W", "S", "S", "W", "S", "S", "W", "S", "S", "Zr", "Zr", "Zr", "Zr", "Zr", "Zr", "Zr", "Zr", "Zr", "Zr", "Zr", "Zr", "Zr", "Zr", "Zr", "Zr", "Zr", "Zr", "Zr", "Zr", "Zr", "Zr", "Zr", "Zr", "Zr", "Zr", "Zr", "Zr", "Zr", "Zr", "Zr", "Zr", "Zr", "Zr", "Zr", "Zr", "Zr", "Zr", "Zr", "Zr"], "positions_A": [[-18.647, 0.126, 19.099], [-18.673, 1.996, 20.62], [-18.522, 1.984, 17.502], [-20.254, 2.921, 19.042], [-20.259, 4.753, 20.563], [-20.163, 4.859, 17.312], [-15.472, 0.181, 19.221], [-15.49, 1.99, 20.79], [-15.447, 1.95, 17.549], [-16.999, 2.943, 19.18], [-17.12, 4.73, 20.774], [-16.986, 4.752, 17.534], [-18.596, 5.65, 19.109], [-18.682, 7.463, 20.69], [-18.569, 7.498, 17.473], [-13.909, 2.894, 19.231], [-13.847, 4.752, 20.773], [-13.954, 4.721, 17.706], [-15.509, 5.642, 19.27], [-15.444, 7.522, 20.784], [-15.436, 7.487, 17.705], [-10.75, 2.942, 19.021], [-10.714, 4.714, 20.632], [-10.752, 4.849, 17.412], [-12.293, 5.701, 19.14], [-12.22, 7.509, 20.696], [-12.348, 7.494, 17.431], [-13.821, 8.42, 19.197], [-13.817, 10.273, 20.706], [-14.016, 10.181, 17.498], [0.135, 0.077, 15.618], [-2.598, 2.328, 15.258], [-6.049, -1.644, 15.404], [-5.001, 4.307, 15.334], [-8.726, 0.31, 15.546], [-2.149, 5.284, 14.944], [-3.017, -0.727, 15.08], [-7.972, 3.45, 15.037], [-5.591, 1.373, 14.933], [-8.984, -2.638, 14.821], [-9.826, 1.647, 12.847], [-1.268, 1.098, 12.847], [-4.754, -2.745, 12.847], [-3.804, 3.294, 12.847], [-7.29, -0.549, 12.847], [-10.301, -1.372, 12.203], [-3.328, 6.313, 12.203], [-6.814, 2.47, 12.203], [-4.279, 0.274, 12.203], [-7.765, -3.568, 12.203], [-8.558, 0.549, 10.166], [0.0, 0.0, 10.166], [-5.071, 4.392, 10.166], [-2.536, 2.196, 10.166], [-6.022, -1.647, 10.166], [-9.033, -2.47, 9.454], [-2.06, 5.215, 9.454], [-5.547, 1.372, 9.454], [-3.011, -0.824, 9.454], [-8.082, 3.568, 9.454], [-7.29, -0.549, 7.53], [-9.826, 1.647, 7.53], [-3.804, 3.294, 7.53], [-1.268, 1.098, 7.53], [-4.754, -2.745, 7.53], [-7.765, -3.568, 6.786], [-0.792, 4.117, 6.786], [-4.279, 0.274, 6.786], [-3.328, 6.313, 6.786], [-6.814, 2.47, 6.786]]}}], "notes_on_the_results": {"notes": ["the sheet is chemically bound, by over 1 J/m², so mixed states may lie in its gap, and the barriers only say where the free sheet's edges would lie"]}, "run_times": ["starting structure from the learned potential PET-MAD, 2 runs (60 to 70 atoms): 48 to 65 s each on 16 vCPUs (AMD EPYC).", "r²SCAN+rVV10 relaxation in our DFT code, 2 runs (60 to 70 atoms): 586 to 631 s each on 16 vCPUs (AMD EPYC).", "r²SCAN+rVV10 single point in our DFT code (60 atoms): 91 s on 16 vCPUs (AMD EPYC).", "r²SCAN+rVV10 single points on the whole and its two parts in our DFT code, 2 runs (60 to 70 atoms): 81 to 103 s each on 16 vCPUs (AMD EPYC).", "r²SCAN+rVV10 single point in our DFT code (70 atoms): 279 s on 60 vCPUs (Intel Xeon)."]}